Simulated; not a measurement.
{"formula": "Sc3Zr3RuBi2", "space_group": "P-62m", "property": "plasma frequency and Fermi velocity", "method": {"name": "r²SCAN", "program": "The DFT code and BoltzTraP2 26.3.1", "known_error": "In our tests on 28 metals, its plasma frequencies missed the measured ones by 13% in the median and were mostly too high, most of all in the magnets Fe and FeSn, at 1.7 and 2.6 times the measured."}, "notes": ["BoltzTraP2 interpolated the bands from 108 irreducible k-points. The sums over the Fermi surface are at 300 K, without spin–orbit coupling. The plasma frequency is Drude's, unscreened. All electrons are taken to have one mean free path λ, which isn't calculated. Correlations that make electrons heavier are left out.", "These are the figures of the magnetic order that is given, and can change much with that order."], "caution": "The crystal's structure or ground state is in some doubt; see the notes after the results.", "values": {"plasma_frequency_eV": 2.43, "rms_fermi_velocity_1e5_m_per_s": 2.18, "resistivity_times_mean_free_path_1e-16_ohm_m2": 20.2, "lowest_plasma_frequency_eV": 1.79, "highest_plasma_frequency_eV": 3.37, "resistivity_times_mean_free_path_along_best_axis_1e-16_ohm_m2": 11.6, "resistivity_times_mean_free_path_along_worst_axis_1e-16_ohm_m2": 31.9, "spin_polarisation_of_current_percent": 15}, "structure": {"cell": {"a": 7.946, "c": 3.808}, "sites": [["Sc", "3f", 0.3917, 0, 0], ["Zr", "3g", 0.7617, 0, 0.5], ["Ru", "1a", 0, 0, 0], ["Bi", "2d", "1/3", "2/3", 0.5]], "relaxed_in": "r²SCAN", "starting_structure": "a calculated one from the Open Quantum Materials Database"}, "ground_state": {"method": "r²SCAN", "program": "dft", "energy_above_hull_meV_per_atom": 79, "magnetic_order": "ferromagnetic", "kind_of_order_is_decided_in_this_method": false}, "notes_on_the_results": {"notes": ["The plasma frequency is 1.79 eV in the ab plane and 3.37 along c, with a root mean square of 2.43.", "The resistivity times λ is 31.9 × 10⁻¹⁶ Ω m² in the ab plane and 11.6 along c, with a harmonic mean of 20.2.", "The mean plasma frequency is 1.84 eV for the majority spin and 1.59 eV for the minority spin, which add in squares. In these sums the two spins have 0.52 and 0.59 states per eV and atom, with root-mean-square velocities of 2.41 and 1.95 × 10⁵ m/s. With one relaxation time, the current's spin polarisation is 15%, in favour of the majority spin.", "The remaining notes are on the crystal's structure and ground state.", "The magnetic order is undecided, since the lowest states are too close to rank with confidence. DFT often gives a metal weak moments that the real one lacks, so this one's may not be real."]}, "run_times": {"this_property": ["r²SCAN single point with band energies, 3 runs (9 atoms, 637 k-points, spin-polarised): from 24 s (bands at 49 k-points) to 69 s (bands at 320 k-points) on 16 vCPUs (AMD EPYC), summing to 2.1 min.", "BoltzTraP2, band interpolation and Boltzmann transport, 2 runs (9 atoms, 18 bands): 4 s (49 irreducible k-points) and 5 s (108 irreducible k-points) on 4 vCPUs (AMD EPYC).", "Together these used 34 vCPU-minutes."]}}